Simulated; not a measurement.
{"capacitor": "A film of polar (Pca2₁) Hf₀.₅Zr₀.₅O₂ (001), 8 cation planes thick, at the polar bulk's lattice, between Co-ended CoSi₂(001) electrodes", "model": "It's a periodic stack at 0 K, which starts as one domain with abrupt, coherent interfaces, though the search may move their outermost anions. One slab of the electrode joins the film's top to the next image's bottom, which shorts the capacitor. The cell's area is 26.4 Å², each plane has 2 of the film's cations, and the electrodes are strained onto it. The alloy is one ordered arrangement, with the same composition in every layer, so its gap can differ from a random alloy's. Unless a change is named, the film starts stoichiometric, with each face ending in half of a plane of O, one for each outermost cation. Polarisation is counted from the cubic fluorite's, with every O kept between its two planes of cations.", "method": "Plane-wave PAW DFT in VASP 6.6.1 at 520 eV, with 6 irreducible k-points, Gaussian smearing of 0.15 eV and no spin. For each face the learned potential PET-MAD proposed structures, from a basin-hopping search of the registry and the outermost atoms' places, at one orientation of the electrode. Where it found several low ones, they were ranked by three DFT steps each, in a film of 6 cation planes whose middle was held as in the bulk. The whole stack's atoms and its third cell vector were then relaxed in r²SCAN+rVV10, with PET-MAD proposing the steps. Every other method is a single point on that structure. A barrier is the distance from the Fermi level to the film's band edge, extrapolated to its outermost cations along the straight line of the electrostatic potential at its middle's atoms, whose slope is the field. In a polar (001) fluorite that line is fitted with a tail from each face, which falls to 31% a plane, so its field is the one that the middle would have without the faces' distortions. r²SCAN+rVV10's edges are those of a crystal that repeats the film's middle, on a Γ-centred mesh and without spin–orbit coupling. Each other method's edges are those, moved by its difference from r²SCAN+rVV10 in the bulk. r²SCAN+rVV10, PBEsol, LDA and RPBE, whose gaps are too small, are each self-consistent in the whole stack. The values with HSE06's edges keep r²SCAN+rVV10's potential and Fermi level in the stack. The polarisation is the Berry phase of the crystal that repeats the middle, and the displacement field adds the electrons' response to the film's field, by PBEsol's optical permittivity. A layer's offset is null where it lacks a fifth or more of the bulk's anions. A contact is a pair within 1.2 times the sum of its covalent radii, and isn't a bond where anions lie between two metals.", "known_errors": "These ideal interfaces miss our marks against measured ones, which are rough, oxidised and full of defects. Our 52 barriers with HSE06's edges are a mean of 0.6 eV (28%) off, counting three that we couldn't calculate as wholly wrong, and their changes between electrodes 0.47 eV (94%), with 71% of signs right. In GaN the Fermi level always came out too near the valence band, by up to 1.2 eV. In our own tests, HSE06 in the whole stack differed from its edges alone by a mean of 0.15 eV, and by up to 0.7 (25%). An electrode twice as thick moved two stacks' barriers by up to 0.07 eV (3%), and Quantum ESPRESSO matched VASP's PBEsol barriers to a mean of 0.01 eV (under 1%). The barriers' changes on switching also miss our mark. Eight are a mean of 0.7 eV (130%) from measured ones, which is worse than guessing no change. SrRuO₃'s screening length on BaTiO₃ is 2.1 and 3.4 times two measured ones. An electrode twice as thick moved two stacks' changes by 0.05 eV (14 and 10%). Faces of nearly the same energy can have very different barriers, and the search can miss a lower one. Between HfO₂, Hf₀.₅Zr₀.₅O₂ and ZrO₂ on one electrode, beyond the usual shift between those films, 30% of the barriers differed by over 0.25 eV (14% of their mean), and the worst by 2.5 eV, which can reverse the change on switching. So such a difference may come from the face that was found, and not from the film or electrode.", "numerical_checks": "The relaxation took 5 DFT points, and left a largest force of 0.029 eV/Å. With the faces' tails fitted, r²SCAN+rVV10's voltage across the film, as the top's barrier less the bottom's, is 1.59 V, where a plain line gives 1.18. A single point with spin ended with no moment over 0.05 µB. A finer k-mesh moves PBEsol's barriers by up to 0.012 eV (0.3% of its gap), and the voltage across the film from 1.465 to 1.451 V (by 1%).", "doubts": ["The electrode is strained by up to 5.1%."], "the_film's_bulk": {"lattice": "stress-free", "atoms_in_its_cell": 12, "that_cell's_r²SCAN+rVV10_edges_A": [5.245, 5.035, 5.057], "angles_deg": [90.0, 90.0, 90.0], "gaps_eV": {"r²SCAN+rVV10": 4.59, "PBEsol": 4.03, "LDA": 3.97, "RPBE": 4.14, "TASK": 5.33, "HSE06": 5.75}, "the_polar_phase's_r²SCAN+rVV10_polarisation_across_the_film_uC_per_cm2": 54.7, "its_PBEsol_optical_permittivity": 5.22}, "the_electrodes": {"crystal": "fluorite-type CoSi₂", "face": "Co-ended CoSi₂(001)", "r²SCAN+rVV10_bulk_a_b_c_A": [5.307, 5.307, 5.307], "principal_strains_to_fit_the_film_percent": [-1.2, -5.1], "atomic_planes": 7, "atoms_in_its_first_plane": {"Co": 2}}, "on_switching": {"about": "The downward state is the upward one inverted. Each polarity has its own lowest interfaces, so these include any change in their bonding or registry, which a real electrode may not follow. The effective screening length is ε₀ times the barrier's change over the displacement field's, and is negative where that bonding outweighs the imperfect screening.", "either_electrode": {"electron_barrier_with_the_polarisation_pointing_away_less_towards_it_eV": {"r²SCAN+rVV10": -1.59, "PBEsol": -1.46, "LDA": -1.45, "RPBE": -1.5, "the_methods_agree_in_sign": "yes", "PBEsol_on_a_finer_k-mesh": -1.45}, "r²SCAN+rVV10_effective_screening_length_A": -0.097}}, "polarised_upwards": {"outcome": "It stays polar, with 125% of the bulk's polarisation across its middle.", "between_the_outermost_cation_planes_A": 17.42, "barriers_at_the_bottom_and_top_eV": {"HSE06's edges on r²SCAN+rVV10's line-up": {"for_electrons": [1.85, 3.44], "for_holes": [3.93, 2.34]}, "r²SCAN+rVV10": {"for_electrons": [1.43, 3.02], "for_holes": [3.2, 1.61]}, "PBEsol": {"for_electrons": [1.23, 2.7], "for_holes": [2.83, 1.37]}, "LDA": {"for_electrons": [1.2, 2.65], "for_holes": [2.81, 1.36]}, "RPBE": {"for_electrons": [1.26, 2.76], "for_holes": [2.91, 1.41]}, "PBEsol_on_a_finer_k-mesh": {"for_electrons": [1.24, 2.69], "for_holes": [2.82, 1.37]}}, "upward_field_in_the_film_MV_per_cm": {"r²SCAN+rVV10": 9.1, "PBEsol": 8.4, "LDA": 8.3, "RPBE": 8.6}, "r²SCAN+rVV10_in_the_middle": {"upward_polarisation_of_its_structure_at_no_field_uC_per_cm2": 68.6, "upward_displacement_field_uC_per_cm2": 72.8, "strain_across_the_film_percent": -0.5}, "r²SCAN+rVV10_cation_planes_from_the_bottom": {"height_A": [0.0, 2.52, 5.04, 7.56, 10.08, 12.59, 15.06, 17.42], "cations'_offset_above_their_layer's_anions_A": [null, 0.35, 0.36, 0.36, 0.36, 0.37, 0.39, null], "that_offset_in_the_bulk_A": [0.29, 0.29, 0.29, 0.29, 0.29, 0.29, 0.29, 0.29], "states_at_the_Fermi_level_per_eV_and_cation": [0.029, 0.002, 0.00019, 1.5e-05, 1.6e-05, 0.00024, 0.004, 0.059], "nearest_phase_of_each_pair_of_neighbouring_layers": ["polar upwards", "polar upwards", "polar upwards", "polar upwards", "polar upwards", "polar upwards", "polar upwards, but distorted"], "cations'_mean_Bader_charge_e": [2.61, 2.66, 2.66, 2.67, 2.67, 2.67, 2.67, 2.41]}, "r²SCAN+rVV10_interfaces": {"bottom": {"outermost_cations_to_the_electrode's_first_plane_A": 2.41, "that_plane's_buckling_A": 0.0, "outermost_non-metals'_heights_beyond_those_cations_A": {"O": [1.27, 1.27]}, "contacts_from_the_film_to_the_electrode": [{"pair": "O–Co", "per_nm2": 15.1, "shortest_and_mean_A": [2.02, 2.03]}, {"pair": "Hf–Co", "per_nm2": 11.4, "shortest_and_mean_A": [3.21, 3.45]}, {"pair": "Zr–Co", "per_nm2": 11.4, "shortest_and_mean_A": [3.24, 3.45]}], "Bader_charge_of_the_electrode's_nearer_half_e_per_nm2": 3.01, "outermost_non-metals'_mean_Bader_charges_e": {"O": -1.25}, "search": "PET-MAD relaxed 192 structures, and DFT tried 4. In J/m² over the chosen one they had 0.27, 0.00, 0.56, 0.65 in r²SCAN+rVV10, roughly, and -0.02, 0.00, 0.19, 0.24 on PET-MAD."}, "top": {"outermost_cations_to_the_electrode's_first_plane_A": 1.76, "that_plane's_buckling_A": 0.0, "outermost_non-metals'_heights_beyond_those_cations_A": {"O": [-0.01, 0.01]}, "contacts_from_the_film_to_the_electrode": [{"pair": "O–Co", "per_nm2": 7.6, "shortest_and_mean_A": [1.9, 1.9]}, {"pair": "Hf–Co", "per_nm2": 15.1, "shortest_and_mean_A": [2.9, 3.14]}, {"pair": "Zr–Co", "per_nm2": 15.1, "shortest_and_mean_A": [2.91, 3.11]}], "the_film_is_reconstructed_here": "Its atoms under the outermost cations lie up to 0.5 Å from the bulk's sites.", "Bader_charge_of_the_electrode's_nearer_half_e_per_nm2": -2.13, "outermost_non-metals'_mean_Bader_charges_e": {"O": -1.27}, "search": "PET-MAD relaxed 192 structures, and DFT tried 3. In J/m² over the chosen one they had 0.00, 0.17, 0.35 in r²SCAN+rVV10, roughly, and 0.00, 0.22, 0.25 on PET-MAD."}}, "r²SCAN+rVV10_structure": {"formula": "O32Zr8Hf8Co8Si12", "cell_A": [[0.002, 5.035, 0.0], [-5.245, 0.0, 0.0], [2.647, 2.428, 29.887]], "atoms_x_y_z_A": "Co -0.19 0.13 -5.15; Co -2.79 2.51 -5.15; Si -4.12 3.83 -3.95; Si -1.49 3.84 -3.94; Si -4.12 1.32 -3.62; Si -1.50 1.32 -3.60; Co -0.19 2.79 -2.41; Co -2.82 4.88 -2.41; O -4.16 3.88 -1.27; O -1.53 3.79 -1.27; Zr -2.81 2.70 -0.01; Hf -0.19 4.89 0.01; O -1.95 0.93 0.55; O -4.58 1.63 0.57; O -3.90 4.01 1.24; O -1.26 3.58 1.24; Hf -5.08 2.62 2.51; Zr -2.46 4.99 2.52; O -3.31 1.69 3.10; O -0.67 0.89 3.12; O -4.02 4.02 3.75; O -1.37 3.58 3.75; Hf -0.18 4.95 5.04; Zr -2.80 2.63 5.05; O -1.97 0.87 5.61; O -4.60 1.66 5.64; O -3.90 4.02 6.28; O -1.25 3.58 6.28; Hf -5.08 2.64 7.56; Zr -2.46 4.97 7.57; O -3.29 1.70 8.12; O -0.66 0.89 8.15; O -4.01 4.02 8.80; O -1.36 3.58 8.80; Hf -0.18 4.96 10.08; Zr -2.81 2.63 10.09; O -1.99 0.85 10.62; O -4.61 1.69 10.64; O -3.90 4.03 11.32; O -1.26 3.57 11.32; Hf -5.07 2.63 12.58; Zr -2.45 4.97 12.60; O -3.24 1.75 13.06; O -0.62 0.83 13.09; O -3.99 4.04 13.85; O -1.34 3.55 13.85; Zr -2.82 2.61 15.06; Hf -0.20 4.97 15.06; O -2.11 0.71 15.36; O -4.73 1.82 15.38; O -3.96 4.07 16.38; O -1.32 3.52 16.38; Hf -5.07 2.54 17.39; O -3.10 1.91 17.40; O -0.49 0.65 17.42; Zr -2.46 5.03 17.45; Co -0.13 5.01 19.17; Co -2.79 2.50 19.18; Si -1.46 3.75 20.50; Si -4.08 3.76 20.51; Si -1.48 1.23 20.52; Si -4.09 1.23 20.55; Co -0.16 2.48 21.93; Co -2.76 5.02 21.94; Si -4.08 3.75 23.27; Si -1.46 3.75 23.30; Si -4.09 1.23 23.32; Si -1.46 1.24 23.33"}}, "run_times": ["r²SCAN+rVV10 relaxation of the film's bulk crystal in VASP (12 atoms): 974 s on 32 vCPUs (AMD EPYC).", "r²SCAN+rVV10, PBEsol, LDA, RPBE, TASK band edges of the film's bulk crystal in VASP (12 atoms): 110 s on 32 vCPUs (AMD EPYC).", "HSE06 band edges of the film's bulk crystal in VASP (12 atoms): 2,856 s on 32 vCPUs (AMD EPYC).", "r²SCAN+rVV10 Berry phases and PBEsol optical permittivity of the film's bulk crystal in VASP (12 atoms): 1,084 s on 32 vCPUs (AMD EPYC).", "r²SCAN+rVV10 relaxation of an electrode's bulk crystal in VASP (12 atoms): 708 s on 16 vCPUs (AMD EPYC).", "search for an interface's structure with the learned potential PET-MAD, 2 runs (44 atoms): 217 to 371 s each on 32 vCPUs (AMD EPYC).", "first relaxation of a capacitor with the learned potential PET-MAD, 7 runs (56 to 68 atoms): 15 to 19 s each on 8 vCPUs (AMD EPYC, Intel Xeon).", "r²SCAN+rVV10 relaxation of a capacitor in VASP, with steps from PET-MAD, 7 runs (56 to 68 atoms): 646 to 1,721 s each on 32 vCPUs (AMD EPYC, Intel Xeon).", "r²SCAN+rVV10 single point of a capacitor in VASP, with Bader charges by critic2 (68 atoms): 425 s on 32 vCPUs (AMD EPYC).", "PBEsol, LDA, RPBE single points of a capacitor in VASP (68 atoms): 422 s on 32 vCPUs (AMD EPYC).", "PBEsol single point of a capacitor in VASP (68 atoms): 331 s on 32 vCPUs (Intel Xeon).", "r²SCAN+rVV10 single point of a capacitor with spin in VASP (68 atoms): 1,170 s on 32 vCPUs (Intel Xeon).", "single points of a capacitor in VASP, with no result: 632 s on 32 vCPUs (AMD EPYC).", "r²SCAN+rVV10 band edges and Berry phase of a crystal that repeats the film's middle in VASP (12 atoms): 110 s on 32 vCPUs (AMD EPYC)."]}